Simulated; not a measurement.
{"formula": "Sr3LaCr2Mo2O12", "space_group": "Pm", "property": "Bader charges", "method": {"name": "r²SCAN+U (U = 1 eV on Cr and 2.7 eV on Mo), with Bader's analysis of the density", "program": "our DFT code", "known_error": "In our tests on over 100 crystals, our DFT code's and VASP's mean charges of an element differed by 0.01 e in the median, and by about 0.3 e at most, in perchlorates, where our DFT code's match a calculation with all the electrons."}, "notes": ["Sites are numbered by element in the order of the structure's list, and are given only where an element's atoms differ by 0.05 e or more.", "A Bader charge is not an oxidation state: in a salt it's usually smaller, and in an alloy it also counts how the atoms share the space.", "Our own script averages the atoms' charges, and gives any maximum of the density on a bond between two like atoms of a non-metal or metalloid to those atoms.", "The remaining notes are on the crystal's structure and ground state.", "The gap in r²SCAN+U may be too narrow, but a U on Mo or W can also open a gap in a crystal that is really a metal.", "r²SCAN+U can choose the wrong magnetic order, or give one to a crystal that really has none."], "values": {"mean_charges_e": {"Sr": 1.63, "La": 2.15, "Cr": 1.89, "Mo": 2.46, "O": -1.31}, "charges_of_unlike_sites_e": {"Mo1": 2.59, "Mo2": 2.34, "O1": -1.28, "O2": -1.26, "O3": -1.31, "O4": -1.32, "O5": -1.31, "O6": -1.33, "O7": -1.33, "O8": -1.31}, "mean_basin_volumes_Å3": {"Sr": 15.6, "La": 17.4, "Cr": 7.4, "Mo": 9.5, "O": 12.1}}, "structure": {"cell": {"a": 5.616, "b": 5.566, "c": 7.787, "beta": 90.37}, "sites": [["Sr", "1a", 0, 0, 0], ["Sr", "1a", 0.0051, 0, 0.497], ["Sr", "1b", 0.4949, 0.5, 0.499], ["La", "1b", 0.5036, 0.5, 0.0006], ["Cr", "1a", 0.5002, 0, 0.2483], ["Cr", "1b", 1.0001, 0.5, 0.7491], ["Mo", "1a", 0.4987, 0, 0.7469], ["Mo", "1b", 1.0013, 0.5, 0.2511], ["O", "1a", 0.4535, 0, 0.994], ["O", "1a", 0.5491, 0, 0.5062], ["O", "1b", 0.0713, 0.5, 0.9954], ["O", "1b", 0.9412, 0.5, 0.5038], ["O", "2c", 0.251, 0.2509, 0.7239], ["O", "2c", 0.2564, 0.249, 0.2719], ["O", "2c", 0.7419, 0.2516, 0.2174], ["O", "2c", 0.7448, 0.2557, 0.7851]], "relaxed_in": "r²SCAN+U (U = 1 eV on Cr and 2.7 eV on Mo)", "starting_structure": "a calculated one from the Materials Project"}, "ground_state": {"method": "r²SCAN+U", "program": "our DFT code", "energy_above_hull_meV_per_atom": 15, "magnetic_order": "ferrimagnetic"}, "run_times": {"this_property": ["Our DFT code, r²SCAN+U single point with Bader charges (20 atoms, 150 k-points, spin-polarised): 81 s on 16 vCPUs (AMD EPYC)."]}}